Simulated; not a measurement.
{"formula": "C6H8Be2F6N4", "space_group": "C2/c", "property": "orbital make-up of the electronic states", "method": {"name": "r²SCAN+rVV10, with Löwdin's projections of the states", "program": "our DFT code", "known_error": "In our tests on 61 crystals, our DFT code and VASP agreed within 0.05 eV on a centre and 1 point on a share nine times in ten, but another choice of orbitals often changes a share by 10 to 60% of itself, and typically moves a centre by 0.1 eV, or by 0.3 for an early metal's d and 0.7 for a metal's p."}, "notes": ["Our DFT code projects the states on free atoms' orbitals, made orthogonal by Löwdin's method, and our own script averages over energy, so counts and shares are approximate.", "A shell's centre is the mean energy of the middle 80% of its filled states, over all its element's atoms, and its marks are the means around their 10% and 90% points. Its count includes its share of the bonds, so a formally empty shell has one too.", "Energies are from the valence-band top, and states are counted down to −12 eV. A shell may have gaps between its marks, so its centre is a mean and needn't be a level. Weight in a distant band can pull a mark far out, and the centre too.", "The shares of the highest filled and the lowest empty state are means over any states that are degenerate with them. Those within 0.3 eV can differ, since a flatter band nearby can outweigh that state.", "The rest of the states lies in shells that aren't named, such as most elements' outer s, or in no orbital, as between the atoms.", "The remaining notes are on the crystal's structure and ground state.", "The gap in r²SCAN+rVV10 is typically 20 to 30% too narrow, by our tests."], "caution": "Some of these results are doubtful; see the notes after them.", "structure": {"cell": {"a": 14.487, "b": 4.543, "c": 14.111, "beta": 101.46}, "sites": [["Be", "8f", 0.2112, 0.1207, 0.2902], ["C", "8f", -0.0031, 0.2442, 0.8878], ["C", "8f", 0.0252, 0.1096, 0.9781], ["C", "8f", 0.1123, 0.2355, 0.0179], ["N", "8f", 0.0637, 0.4344, 0.8762], ["N", "8f", 0.133, 0.4283, 0.9543], ["H", "8f", 0.0655, 0.2134, 0.6674], ["H", "8f", 0.0715, 0.4227, 0.3197], ["H", "8f", 0.1591, 0.2023, 0.0865], ["H", "8f", 0.1887, 0.4285, 0.4566], ["F", "8f", 0.1094, 0.2132, 0.2503], ["F", "8f", 0.2219, 0.2188, 0.7701], ["F", "8f", 0.2431, 0.1841, 0.3972]], "relaxed_in": "r²SCAN+rVV10", "starting_structure": "a measured one from the Crystallography Open Database"}, "values": {"filled_shells": {"C 2p": {"electrons_per_atom": 2.8, "centre_eV": -5.38, "lower_mark_eV": -10.4, "upper_mark_eV": -1.2}, "N 2p": {"electrons_per_atom": 3.4, "centre_eV": -6.69, "lower_mark_eV": -10.9, "upper_mark_eV": -1.6}, "H 1s": {"electrons_per_atom": 0.6, "centre_eV": -7.84, "lower_mark_eV": -10.8, "upper_mark_eV": -5.2}, "F 2p": {"electrons_per_atom": 5.6, "centre_eV": -3.86, "lower_mark_eV": -6.2, "upper_mark_eV": -2.7}}, "shares_within_0.3_eV_of_the_valence_band_top_percent": {"C 2p": 77, "N 2p": 22, "the rest": 1}, "shares_within_0.3_eV_of_the_conduction_band_bottom_percent": {"C 2p": 48, "N 2p": 46, "the rest": 6}, "shares_of_the_highest_filled_state_percent": {"C 2p": 78, "N 2p": 21, "the rest": 1}, "shares_of_the_lowest_empty_state_percent": {"C 2p": 51, "N 2p": 41, "the rest": 8}}, "ground_state": {"method": "r²SCAN+rVV10", "program": "our DFT code", "energy_above_hull_meV_per_atom": 178, "magnetic_order": "none"}, "notes_on_the_results": {"notes": ["What a shell has below the lowest energy that is counted, as in the 2s bands of N, O and F, is left out, so its count can be short. That limit may run through a band here, so the marks and centres of C 2p, N 2p and H 1s may depend on it.", "The remaining notes are on the crystal's structure and ground state.", "Its volume ends 5% smaller than in the measured structure from which it began. The calculation leaves out thermal and zero-point expansion."]}, "run_times": {"this_property": ["Our DFT code, r²SCAN+rVV10 single point with density of states (52 atoms, 108 k-points, 676-point k-mesh for the density of states): 1.7 min on 16 vCPUs (AMD EPYC)."]}}